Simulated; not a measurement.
{"formula": "Na5H29I2O24", "space_group": "P-1", "property": "refractive index and optical absorption", "method": {"name": "r²SCAN+rVV10 by independent particles, moved to HSE06's gap, without excitons, local fields, phonons or spin–orbit coupling", "program": "dft", "known_error": "In our tests on 54 crystals with direct gaps over 1.2 eV, it missed the refractive index measured below the gap by 3% on average, while Abbe numbers were about a quarter too high, and absorption near the edge was often only half the measured."}, "notes": ["Local fields would lower the index and the absorption most for light polarised perpendicular to its layers. In our tests on four layered semiconductors, that index less the one within the layers was 0.2 to 0.6 too high, so a large birefringence may be half the real one, and a small one many times too small or of the wrong sign. If p, d or f levels of I form a band edge, spin–orbit coupling mixes them, which can brighten a weak or forbidden transition, though not one that parity forbids, and can shrink the spread between polarisations.", "The onsets share the error of HSE06's gap. In our tests on 150 semiconductors to which it gave 1 to 4 eV, HSE06 missed the measured gap by 0.3 eV on average, and was up to about 1 eV too narrow in ionic ones.", "The remaining notes are on the crystal's structure and ground state.", "The gap in r²SCAN+rVV10 is typically 20 to 30% too narrow, by our tests."], "caution": "Some of these results are doubtful; see the notes after them.", "values": {"refractive_index_at_long_wavelengths": 1.54, "electronic_permittivity": 2.37, "refractive_index_at_589_nm": 1.56, "refractive_index_at_589_nm_by_polarisation": {"at 41° from b": 1.54, "at 50° from a": 1.55, "at 19° from c": 1.58}, "birefringence_at_long_wavelengths": 0.042, "birefringence_at_589_nm": 0.046, "abbe_number": 43, "onset_of_direct_absorption_at_1_per_μm_eV": 4.74, "onset_above_band_gap_eV": 0.85, "onset_of_direct_absorption_at_10_per_μm_eV": 5.35, "direct_absorption_at_589_nm_per_μm": 0, "efficiency_of_an_ideal_solar_cell_0.5_μm_thick_by_direct_absorption_percent": 0.0}, "structure": {"cell": {"a": 8.915, "b": 8.98, "c": 8.599, "alpha": 122.31, "beta": 97.62, "gamma": 95.81}, "sites": [["Na", "1a", 0, 0, 0], ["Na", "2i", 0.1064, 0.6096, 0.8489], ["Na", "2i", 0.3761, 0.3617, 0.6279], ["H", "1c", 0, 0.5, 0], ["H", "2i", -0.0781, 0.6844, 0.6276], ["H", "2i", 0.0433, 0.8227, 0.2141], ["H", "2i", 0.1634, 0.1737, 0.6748], ["H", "2i", 0.0769, 0.8027, 0.646], ["H", "2i", 0.1595, 0.3569, 0.8569], ["H", "2i", 0.1792, 0.5763, 0.1767], ["H", "2i", 0.2038, 0.933, 0.2544], ["H", "2i", 0.2775, 0.3231, 0.2654], ["H", "2i", 0.2533, 0.0944, 0.9203], ["H", "2i", 0.3017, 0.5278, 0.4208], ["H", "2i", 0.3457, 0.0791, 0.0766], ["H", "2i", 0.3966, 0.7431, 0.8099], ["H", "2i", 0.4295, 0.7112, 0.9696], ["H", "2i", 0.4366, 0.7469, 0.2437], ["I", "2i", 0.4056, 0.9532, 0.616], ["O", "2i", 0.0278, 0.7447, 0.7003], ["O", "2i", 0.1445, 0.2941, 0.7169], ["O", "2i", 0.1142, 0.4708, 0.0634], ["O", "2i", 0.107, 0.8687, 0.1598], ["O", "2i", 0.2128, 0.981, 0.6527], ["O", "2i", 0.256, 0.1208, 0.0464], ["O", "2i", 0.2811, 0.4086, 0.4001], ["O", "2i", 0.3813, 0.0329, 0.437], ["O", "2i", 0.3578, 0.7199, 0.4112], ["O", "2i", 0.3667, 0.6562, 0.8423], ["O", "2i", 0.4799, 0.2178, 0.8027], ["O", "2i", 0.476, 0.914, 0.7935]], "relaxed_in": "r²SCAN+rVV10", "starting_structure": "a calculated one from the Materials Project"}, "ground_state": {"method": "r²SCAN+rVV10", "program": "dft", "energy_above_hull_meV_per_atom": 26, "magnetic_order": "none"}, "notes_on_the_results": {"notes": ["Every transition is moved up by 1.18 eV, which makes the least direct gap 3.89 eV, as in HSE06. That is also its band gap.", "The transition across r²SCAN+rVV10's least direct gap, at Γ, is weak: its Kane energy 2|p|²/m is 0.06 eV, as a mean over polarisations. No transition at that point up to 3.0 eV higher has a mean Kane energy of 1 eV.", "Direct absorption that is under 1 per μm, but can still matter in a thick piece, begins at the least direct gap of 3.89 eV.", "Some polarisation reaches 1 per μm at 3.94 eV, but from 4.25 to 4.54 eV none does, and only at 5.07 eV do they all. The first polarisation lies at 25° from a and the last at 55° from b, 85° apart. In between, the strongest absorption falls back to 0.11 per μm, at 4.31 eV.", "Up to 11 eV, the mean ε₂, smoothed by 0.1 eV, has peaks of 1.4 at 5.6 eV, 1.8 at 9.6 eV and 2.6 at 10.7 eV.", "A weaker band lies below the main absorption, and the onset at 1 per μm may be either's.", "The remaining notes are on the crystal's structure and ground state.", "The crystal's relaxation moved far from the starting structure."]}, "run_times": {"this_property": ["HSE06 single point with band energies (60 atoms, 3×3×3 k-mesh, bands at 7 k-points): 41 s on 32 vCPUs (AMD EPYC).", "r²SCAN+rVV10 single point with independent-particle optics (60 atoms, 36 k-points, 266 bands, k·p interpolation between the k-points): 70 s on 16 vCPUs (AMD EPYC).", "r²SCAN+rVV10 single point with independent-particle optics (60 atoms, 36 k-points, 1 k-point for the optics, 83 empty bands): 38 s on 16 vCPUs (AMD EPYC).", "Together these used 51 vCPU-minutes."]}}